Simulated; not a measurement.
{"formula": "SrInAs", "space_group": "P3m1", "property": "refractive index and optical absorption", "method": {"name": "r²SCAN+rVV10 by independent particles, moved to HSE06's gap, without excitons, local fields, phonons or spin–orbit coupling", "program": "dft", "known_error": "In our tests on 54 crystals with direct gaps over 1.2 eV, it missed the refractive index measured below the gap by 3% on average, while Abbe numbers were about a quarter too high, and absorption near the edge was often only half the measured."}, "caution": "Some of these results are doubtful; see the notes after them.", "structure": {"cell": {"a": 4.298, "c": 5.556}, "sites": [["Sr", "1a", 0, 0, 0], ["In", "1b", "1/3", "2/3", 0.4421], ["As", "1c", "2/3", "1/3", 0.6719]], "relaxed_in": "r²SCAN+rVV10", "starting_structure": "a calculated one from the Alexandria database"}, "values": {"refractive_index_at_long_wavelengths": 3.56, "electronic_permittivity": 12.7, "refractive_index_at_589_nm": 4.5, "refractive_index_at_589_nm_by_polarisation": {"across c": 4.65, "along c": 4.21}, "birefringence_at_long_wavelengths": 0.038, "birefringence_at_589_nm": 0.433, "abbe_number": null, "onset_of_direct_absorption_at_1_per_μm_eV": 0.74, "onset_above_band_gap_eV": 0.12, "onset_of_direct_absorption_at_10_per_μm_eV": 1.68, "direct_absorption_at_589_nm_per_μm": 17, "efficiency_of_an_ideal_solar_cell_0.5_μm_thick_by_direct_absorption_percent": 18.0}, "ground_state": {"method": "r²SCAN+rVV10", "program": "dft", "energy_above_hull_meV_per_atom": 97, "magnetic_order": "none"}, "notes_on_the_results": {"notes": ["Every transition is moved down by 0.02 eV, which makes the least direct gap 0.72 eV, as in HSE06. The band gap in HSE06 is 0.62 eV, and without phonons nothing is absorbed between the two.", "The transition across r²SCAN+rVV10's least direct gap, at A, is allowed: its Kane energy 2|p|²/m is 2.70 eV, as a mean over polarisations (0.00 across c and 8.1 along c).", "Some polarisation reaches 1 per μm at 0.72 eV, and at 0.93 eV all of them do, a spread of 0.21 eV. By axis, it is first reached at 0.93 eV across c and 0.72 eV along c.", "Up to 8 eV, the mean ε₂, smoothed by 0.1 eV, has peaks of 15 at 2.5 eV and 18 at 3.2 eV.", "Light of 589 nm lies above the direct gap, so the index there is the real part of a complex one, which we haven't tested and which can change fast with the wavelength. The mean index doesn't rise from 656 nm to 486, where it is 4.09 and 3.93, so it has no Abbe number.", "Sunlight (AM1.5G) offers 61.5 mA/cm² above the band gap of 0.62 eV, of which a film 500 nm thick on a mirror, with no reflection at its front, absorbs 56.2 by direct transitions. With only the radiative loss of a perfect absorber with that gap, a film's efficiency would be 18.0%.", "Spin–orbit coupling, which is left out, narrows the band gap by 0.05 eV, and may move the onsets by as much.", "The onsets share the error of HSE06's gap. In our tests on 27 semiconductors to which it gave under 1 eV, HSE06 missed the measured gap by 0.2 eV on average.", "The remaining notes are on the crystal's structure and ground state.", "Another structure of this formula, one from Alexandria in space group Pnma, lies 83 meV per atom below the crystal.", "At its size, the gap in r²SCAN+rVV10 is typically 20 to 40% too narrow, by our tests, and can be under half the real one."]}, "run_times": {"this_property": ["HSE06 single point with band energies (3 atoms, 240 k-points, bands at 5 k-points): 11 s on 16 vCPUs (AMD EPYC).", "r²SCAN+rVV10 single point with independent-particle optics (3 atoms, 448 k-points, 41 bands, k·p interpolation between the k-points): 15 s on 4 vCPUs (AMD EPYC).", "r²SCAN+rVV10 single point with independent-particle optics (3 atoms, 448 k-points, 1 k-point for the optics, 11 empty bands): 9 s on 4 vCPUs (AMD EPYC).", "Together these used 4.5 vCPU-minutes."]}}